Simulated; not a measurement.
{"fragment": "CHCHC", "formula": "C3H2", "face": "IrSi(011)", "about": "Part of a network of reactions for the thermal atomic layer deposition of IrSi on itself. The slab was cut from the crystal at rev-vdW-DF2's lattice (a = 5.556, b = 3.295, c = 6.265 Å), and is 7.4 Å thick, with its lowest 50% of atoms held and Si outermost. In rev-vdW-DF2 it had the lowest surface energy, by only 1 to 3%, of 38 endings of 9 low-index faces that aren't polar, each in its smallest cell, at chemical potentials midway between those of the film's equilibria with its two neighbouring solids. In rev-vdW-DF2's tests of this slab with Cl, CO and an adatom, a finer k-mesh than the energies' moved an energy of adsorption by up to 0.03 eV (1.6%), and more held layers by 0.07 eV (4.1%), where the percentages are of those energies' mean size.", "method": "Plane-wave PAW DFT. rev-vdW-DF2 made the structures and vibrations, from starts that learned potentials proposed, and r²SCAN+rVV10, optB88-vdW and RPBE are single points on those structures. optB88-vdW is close kin to rev-vdW-DF2, so their agreement shows little, and RPBE has no dispersion, so it binds large fragments too weakly. A star marks what is adsorbed. Each fragment is alone in its cell on a clean face, where a film that grows is crowded and rough. Energies are electronic, with no zero-point energy unless they say so. The slab is Ir48Si48, with its lowest 48 atoms held, in a cell of 1.57 nm² by 22.5 Å, with a dipole correction. Its k-mesh is 2×2 shifted for structures and 2×2 shifted for energies, which are extrapolated from a Gaussian smearing of 0.2 eV. Each energy had a search for lower electronic states. rev-vdW-DF2's also tested for a magnet, and the other methods have spin only where it found one. Free molecules and solids were relaxed in rev-vdW-DF2 too, in cells and meshes of their own, and each method has one cutoff for them and the slab. Atoms count as bonded within 1.22 times the sum of their covalent radii plus 0.1 Å, and hollows of different stacking aren't told apart. Wavenumbers are with the slab held still, so by the reduced mass the stretch of a bond to one of its atoms is too low, by up to about half where that atom is much the lighter.", "search": "The learned potential PET-MAD relaxed 112 starts, which were made by docking it at random sites. It then tried 64 changes to the lowest. Another learned potential relaxed 144 more starts. DFT relaxed 5 of the proposed structures.", "known_errors": ["Against 9 binding energies of H, O and small molecules on Ru, Rh and Ir, derived from measurements, the mean absolute error was 0.33 eV (29% of the mean size) in rev-vdW-DF2, 0.49 (43%) in r²SCAN+rVV10, 0.33 (29%) in optB88-vdW and 0.29 (25%) in RPBE. In rev-vdW-DF2, all of them were too strong. RPBE's error is mostly that of NH₃ and two alkanes, which it binds too weakly or not at all. In rev-vdW-DF2, 7 differences between them of over 0.2 eV (0.61 on average) were 25% off, and 100% had the right sign. So rev-vdW-DF2 missed our pass mark (0.2 eV and 25%, with differences under 50% off and 85% right in sign). Trends between faces are barely tested. No measured case had a halogen, a precursor or a large ligand, or was on Mo or a compound.", "A random 75 early fragments were searched again, about three times as hard and from another seed. In rev-vdW-DF2 that found a state over 0.1 eV lower (3% of a mean formation energy) in 6 of them, by at most 0.8 eV. The larger ones among them had had about 50 to 65 starts on PET-MAD, where later ones have 112."], "first_starts_that_became_something_else_on_PET-MAD": {"cyclo[CCHCH]*": 16, "CHCC* + H*": 1}, "formation_energy_eV": {"reaction": "3 CH4(g) → CHCHC* + 5 H2(g)", "rev-vdW-DF2": 3.84, "r²SCAN+rVV10": 4.24, "optB88-vdW": 3.81, "RPBE": 4.65, "range": "0.84 eV, 20% of their mean size (0.43 eV without RPBE)", "signs": "agree"}, "in_rev-vdW-DF2": {"bonded": "C to 2 Ir; C to 1 Si", "bonds_to_the_slab_Å": {"C1–Ir(s)": [1.95, 1.96], "C4–Si(s)": [1.87]}, "own_bonds_Å": {"C1–C2": 1.42, "C2–H3": 1.09, "C2–C4": 1.37, "C4–H5": 1.09}, "bader_charge_e": -0.86, "bader_charges_e": {"C1": -0.3, "C2": 0.0, "H3": 0.06, "C4": -0.68, "H5": 0.05}, "work_function_eV": {"clean": 4.95, "with_it": 4.69}, "d_band_centre_of_the_bonded_atoms_when_clean_eV": -2.11, "largest_move_of_a_slab_atom_Å": 0.37, "poses_and_their_eV_above_it_on_the_structures_mesh": [["C to 2 Ir; C to 1 Si", 0.0], ["C to 2 Ir and 1 Si; C to 1 Ir and 1 Si", 0.26], ["C to 2 Ir and 1 Si; C to 1 Si", 0.34], ["C to 2 Ir and 1 Si; C to 1 Ir; C to 1 Ir and 1 Si", 0.43]], "structure_Å": "C1 0.00 0.00 0.89; C2 -0.03 -0.78 2.07; H3 -0.58 -0.42 2.95; C4 0.46 -2.05 1.96; H5 0.31 -2.78 2.76; Ir(s) 1.19 -0.10 -0.66; Ir(s) -1.29 0.95 -0.23; Si(s) 1.04 -2.47 0.23"}, "run_times": ["a search for a fragment's poses with the learned potential PET-MAD (101 atoms): 559 s on 16 vCPUs (Intel Xeon).", "relaxations with a learned potential, and not DFT (101 atoms): 20 s on one shared H100.", "rev-vdW-DF2 relaxation of a slab, 6 runs (96 to 101 atoms): 55 to 212 s each on 16 vCPUs (AMD EPYC, Intel Xeon).", "rev-vdW-DF2 single point on a slab, with a search for lower electronic states, 3 runs (96 to 101 atoms): 24 to 501 s each on 16 vCPUs (AMD EPYC, Intel Xeon).", "r²SCAN+rVV10 single point on a slab, with a search for lower electronic states, 2 runs (96 to 101 atoms): 126 to 228 s each on 16 vCPUs (AMD EPYC, Intel Xeon).", "optB88-vdW single point on a slab, with a search for lower electronic states, 2 runs (96 to 101 atoms): 24 to 35 s each on 16 vCPUs (AMD EPYC).", "RPBE single point on a slab, with a search for lower electronic states, 2 runs (96 to 101 atoms): 22 to 28 s each on 16 vCPUs (AMD EPYC).", "rev-vdW-DF2 force constants of an adsorbate by finite differences in the DFT code (101 atoms): 1,791 s on 16 vCPUs (Intel Xeon)."]}